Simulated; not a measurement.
{"formula": "HoPtSb", "space_group": "F-43m", "property": "phonon spectrum", "method": {"name": "harmonic phonons by finite displacements in r²SCAN", "program": "Our DFT code for the forces and phonopy 4.13 for the interpolation, with our own scripts for the force constants and sums", "known_error": "In our tests of r²SCAN on insulators without moments, the highest optical frequency at Γ, without any longitudinal shift, was typically 1.3% from the measured one (91 crystals) and the entropy at 298 K 1.2% (62), with nine in ten within about 6 and 4%, but one soft polar mode was 30% too low."}, "notes": ["The force constants are from frozen waves at 8 distinct wavevectors, on a superlattice that is at least 18 Å across.", "The LO–TO splitting is from Born charges and ε∞ found by perturbation theory in our DFT code with r²SCAN.", "The optical frequencies at Γ are without the shift of the longitudinal modes.", "The sums over the modes are given whether or not the crystal survives to each temperature, and leave out anharmonicity and thermal expansion.", "The sums also lack the part of the 4f electrons that are held in the core.", "An instability between the calculated wavevectors could be missed, as could a weak one to a uniform strain.", "The Debye temperature is that of a Debye spectrum with the same mean frequency, and can lie far from the usual one, which rests on the sound waves.", "The dispersion's lines are in the reciprocal axes of the conventional cell, and run from Γ up to the wave that doubles the primitive cell. A point with * is interpolated, which is least sure for the lowest branches, and can make a real mode imaginary. At ζ = 0 the longitudinal modes have their shift for that direction.", "Our tests of these vibrations against measurement had no crystal with a partly filled 4f shell in the core.", "The values leave out spin–orbit coupling.", "The remaining notes are on the crystal's structure and ground state.", "Ho is calculated as trivalent, with its 4f electrons held in the core, so their moment and levels are left out. Its PAW file is pslibrary's, regenerated with an added f projector that was set by agreement with VASP.", "The ground state's band edges weren't searched for again with spin–orbit coupling, so its gap with that may be too wide. The ground state's two gaps alone don't show whether spin–orbit coupling has inverted the bands.", "With spin–orbit coupling a gap in r²SCAN is usually too narrow, unless the bands are inverted, so it needn't be nearer the real one than the gap without.", "The ground state's values with spin–orbit coupling are our DFT code's without it, plus the changes that VASP finds in r²SCAN, since our DFT code can't add it with our PAW files that hold 4f electrons in the core."], "caution": "The crystal's structure or ground state is in some doubt; see the notes after the results.", "structure": {"cell": {"a": 6.548}, "sites": [["Ho", "4a", 0, 0, 0], ["Pt", "4c", 0.25, 0.25, 0.25], ["Sb", "4b", 0.5, 0.5, 0.5]], "relaxed_in": "r²SCAN", "starting_structure": "a calculated one from the Materials Project"}, "values": {"has_imaginary_modes": false, "highest_frequency_cm-1": 175, "optical_frequencies_at_gamma_cm-1": [128, 128, 128, 151, 151, 151], "highest_longitudinal_frequency_at_gamma_cm-1": 153, "frequencies_at_zone_boundary_cm-1": {"L": [65, 65, 100, 130, 130, 136, 143, 143, 159], "X": [79, 79, 95, 104, 106, 106, 164, 164, 175]}, "dispersion_cm-1": {"(ζ, 0, 0)": {"ζ = 0": [0, 0, 0, 128, 128, 132, 151, 151, 153], "ζ = 1/4*": [27, 27, 49, 126, 126, 136, 147, 154, 154], "ζ = 1/2": [50, 50, 84, 121, 121, 128, 151, 158, 158], "ζ = 3/4*": [69, 69, 97, 109, 113, 113, 162, 162, 167], "ζ = 1": [79, 79, 95, 104, 106, 106, 164, 164, 175]}, "(ζ, ζ, 0)": {"ζ = 0": [0, 0, 0, 128, 128, 132, 151, 151, 153], "ζ = 1/4*": [37, 38, 66, 124, 132, 135, 145, 151, 157], "ζ = 1/2": [64, 67, 96, 109, 130, 141, 143, 147, 166], "ζ = 3/4*": [76, 79, 95, 101, 114, 121, 157, 161, 173], "ζ = 1": [79, 79, 95, 104, 106, 106, 164, 164, 175]}, "(ζ, ζ, ζ)": {"ζ = 0": [0, 0, 0, 128, 128, 132, 151, 151, 153], "ζ = 1/8*": [23, 23, 44, 129, 129, 132, 150, 150, 155], "ζ = 1/4": [44, 44, 78, 130, 130, 131, 148, 148, 158], "ζ = 3/8*": [59, 59, 96, 130, 130, 134, 145, 145, 159], "ζ = 1/2": [65, 65, 100, 130, 130, 136, 143, 143, 159]}}, "density_of_states": {"bin_width_cm-1": 10, "percent_of_modes": [0, 0, 0, 1, 2, 3, 7, 10, 1, 9, 7, 8, 10, 8, 9, 11, 11, 3]}, "mean_frequency_cm-1": 117, "mean_frequency_by_element_cm-1": {"Ho": 123, "Pt": 94, "Sb": 135}, "debye_temperature_of_the_mean_frequency_K": 225, "widest_gap_cm-1": 0, "zero_point_energy_meV_per_atom": 21.8, "vibrational_free_energy_meV_per_atom": {"50 K": 21, "100 K": 15, "200 K": -10, "298 K": -47, "600 K": -206, "1000 K": -475}, "vibrational_entropy_J_per_K_mol_atoms": {"50 K": 5.5, "100 K": 16.3, "200 K": 31.5, "298 K": 41.0, "600 K": 58.2, "1000 K": 70.9}, "isochoric_heat_capacity_J_per_K_mol_atoms": {"50 K": 11.0, "100 K": 19.6, "200 K": 23.4, "298 K": 24.2, "600 K": 24.8, "1000 K": 24.9}, "isochoric_specific_heat_at_298_K_J_per_g_K": 0.151, "mean_on_site_force_constant_N_per_m": {"Ho": 159, "Pt": 113, "Sb": 137}, "rms_displacement_along_one_axis_at_298_K_Å": {"Ho": 0.07, "Pt": 0.079, "Sb": 0.07}, "rms_displacement_along_one_axis_at_0_K_Å": {"Ho": 0.031, "Pt": 0.032, "Sb": 0.034}}, "ground_state": {"method": "r²SCAN", "program": "our DFT code", "energy_above_hull_meV_per_atom": 0, "magnetic_order_without_4f_moments": "none"}, "notes_on_the_results": {"notes": ["The zone's boundary is listed only where a wave doubles the cell. The softest mode there has 67% of its kinetic energy on Pt and 26% on Ho, and moves the atoms mostly across the wavevector. Pt moves furthest.", "The spectrum has no gap wider than 6 cm⁻¹.", "The remaining notes are on the crystal's structure and ground state.", "Without spin–orbit coupling, a narrow gap in r²SCAN of a compound of Sb, Te, Hg or Tl can be too wide as well as too narrow."]}, "run_times": {"this_property": ["Our DFT code, r²SCAN single point, 3 runs (3 atoms, 1,024 k-points): 10 to 34 s each on 4 vCPUs (AMD EPYC), summing to 77 s.", "Our DFT code, r²SCAN single point, 21 runs: from 16 s (6 atoms, 512 k-points) to 46 s (12 atoms, 256 k-points) on 16 vCPUs, summing to 11 min.", "Our DFT code, r²SCAN DFPT permittivity and Born charges with their ground state (3 atoms, 8×8×8 k-mesh, 10×10×10 non-uniform k-mesh for the field's response in a reduced basis): 83 s on 4 vCPUs (AMD EPYC).", "phonopy, phonon spectrum and thermal properties from given force constants (3 atoms): 1 s on 4 vCPUs (Intel Xeon).", "phonopy, phonon density of states from given force constants (3 atoms): 1 s on 4 vCPUs (Intel Xeon).", "phonopy, phonon dispersion from given force constants (3 atoms): 1 s on 4 vCPUs (Intel Xeon).", "Together these used 3.1 vCPU-hours."]}}